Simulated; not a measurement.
{"formula": "Cu2ZnSnSeS3", "space_group": "P1", "property": "point defect", "of": {"defect": "S on Se's site"}, "method": {"name": "HSE06 supercell at one k-point, with the atoms held where r²SCAN left them after a search in PBEsol, and corrected for its size", "program": "VASP 6.6.1, with our DFT code for the band gap and the permittivities, and pydefect 0.10.1 for the correction"}, "notes": ["Charges from +2 to −2 were calculated, in a supercell of 48 atoms whose images lie 10.3 Å apart. There, at one mean-value k-point, away from Γ, VASP relaxed 16 defect structures with PBEsol, and then, with r²SCAN, the best at each charge that the defect held. A relaxation stops, often at its first step in the second functional, once it is predicted to gain under 4 meV more in the first or 8 meV in the second, and that gain is counted. One that runs out of steps may have up to 50 meV left. The size correction (after Kumagai and Oba) uses a static permittivity of 11.3 to 12.0 by axis, from our DFT code's perturbation theory with r²SCAN. That functional gives this crystal a direct gap of only 0.37 eV, so the permittivity is a rough one, from a coarse k-mesh that avoids the points of high symmetry.", "VASP then ran HSE06 on one of the defect's structures and on the perfect cell, with the atoms held. Those are the states that were stable in r²SCAN or might become so, and the hybrid hasn't tested any other charge. The valence-band top is the perfect cell's highest level, moved by r²SCAN's step from its k-point to the true top, and the gap of 1.2 eV is HSE06's by our DFT code. These values leave out spin–orbit coupling, which hardly changes the ground state's gap.", "An electron that might trap itself beside it wasn't sought. Only the nearest neighbours are listed, so longer bonds may be left out.", "The remaining notes are on the crystal's structure and ground state.", "r²SCAN puts Cu's and Ag's filled d levels too high, so such a compound's gap is typically 0.6 to 1.1 eV too narrow, and can close."], "structure": {"cell": {"a": 5.484, "b": 5.479, "c": 6.722, "alpha": 114.16, "beta": 114.22, "gamma": 89.84}, "sites": [["Cu", "1a", 0, 0, 0], ["Cu", "1a", 0.2061, 0.736, 0.4715], ["Zn", "1a", 0.4732, 0.5179, 0.9916], ["Sn", "1a", 0.7311, 0.2601, 0.4845], ["Se", "1a", 0.5979, 0.1151, 0.7468], ["S", "1a", 0.1143, 0.6496, 0.7428], ["S", "1a", 0.3364, 0.3847, 0.2277], ["S", "1a", 0.8604, 0.8702, 0.2272]], "relaxed_in": "r²SCAN", "starting_structure": "a calculated one from the Materials Project"}, "values": {"host_band_gap_eV": 1.16, "stable_charges": [0], "transition_levels": []}, "ground_state": {"method": "r²SCAN", "program": "our DFT code", "energy_above_hull_meV_per_atom": 13, "magnetic_order": "none"}, "notes_on_the_results": {"notes": ["The defect is neutral at every Fermi level, with no level found in the gap. No positive state was found to be stable in the gap. No negative state was found to be stable in the gap.", "Counting from the valence-band top, the study from r²SCAN's energies, in the same gap, has no level in the gap.", "At a charge of 0, it has 2 Cu at 2.32 Å, 1 Zn at 2.34 Å and 1 Sn at 2.45 Å, where Se had 2 Cu at 2.44 Å, 1 Zn at 2.45 Å and 1 Sn at 2.55 Å."], "on_the_method": {"known_error": "This sort of defect wasn't checked systematically, but donors' levels deeper than 0.1 eV were 0.3 eV from measured ones on average, and anion vacancies' 0.5 eV."}}, "run_times": {"this_property": ["Our DFT code, r²SCAN single point (8 atoms, 72 k-points): 13 s on 4 vCPUs (AMD EPYC).", "Our DFT code, HSE06 single point with band energies (8 atoms, 100 k-points, bands at 2 k-points): 2.4 min on 16 vCPUs (AMD EPYC).", "Our DFT code, r²SCAN single point with band energies (8 atoms, 160 k-points, bands at 4 k-points): 27 s on 4 vCPUs (AMD EPYC).", "Our DFT code, r²SCAN DFPT permittivity and Born charges with their ground state (8 atoms, 4×4×4 k-mesh): 95 s on 16 vCPUs (AMD EPYC).", "Our DFT code, r²SCAN DFPT Γ-point phonons with their ground state (8 atoms, 4×4×4 k-mesh): 40 s on 16 vCPUs (AMD EPYC).", "pydefect, finite-size charge corrections, 15 runs: 2 to 4 s each on 4 vCPUs (AMD EPYC), summing to 41 s.", "Its runs, timed or not, include those on the perfect crystal, and the semilocal search for the defect's structures."]}}